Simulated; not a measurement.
{"material": "amorphous SiO₂/largely crystalline HfO₂ with an oxide layer of 75% La and 25% Ac", "family": "dipole layers between amorphous silica and largely crystalline hafnia", "design": {"dopant": "Ac", "codopant": "La", "share": 75}, "added_cations_1e14_per_cm2": {"Ac": 1.81, "La": 5.44}, "method": "Learned potentials made this structure. NEP89 quenched the two films, and PET-MAD relaxed them, and then, with every mass set to 25 u, melted the middle of the stack at 5000 K, held it at 3200 K for 4.5 ps, cooled it to 1400 K in 9 ps and then to 100 K, and relaxed it. r²SCAN at 500 eV (PAW, Γ point, dipole correction) then relaxed it for up to 12 steps, towards 0.12 eV/Å. Atoms tagged 0 stayed where the potentials put them, and those tagged 2 moved as one body. The undoped stacks' and crystalline oxides' values were calculated beforehand in the DFT code, with the same PAW files. A threshold shift is the vacuum step of a blank, which is the same stack with a layer of HfO₂, less this stack's.", "check_against_measurements": "This method missed its check: for six elements, differences between mean shifts were 0.32 V off, where 0.25 was allowed and predicting no change gives 0.44. That supports a large change's direction, and not its size. The other quantities are unchecked. No measured shift was compared for Ac.", "limits": "There is no silicon channel, gate metal or fixed charge, and the layer was put at the interface by hand. The potentials have no explicit long-range electrostatics. PET-MAD's energies favour large dipoles more than r²SCAN's do, so it probably exaggerates differences between layers. The slab's free faces can set its gap. The melt's height is fixed by an assumed volume for each oxide, which the added thickness mostly repeats.", "note": "This is one small glass. Its step scatters from glass to glass by 0.6 to 1.2 V, depending on the layer, so only the mean of many is a prediction. A state's shares are as the DFT code divides it among the atoms, and another division would give other shares.", "zero_of_the_shifts": "The blank only adds HfO₂ to HfO₂, which should shift nothing, yet its vacuum step lies 0.26 ± 0.05 V from that of the stack with no layer, for an unknown cause. So the zero of these shifts is unsure by about that much, and those from the blank were mostly more negative than the measured ones.", "threshold_shift_of_all_cells_V": {"mean": -0.598, "standard_error": 0.068, "cells": 128, "mean_from_the_stack_with_no_layer": -0.333}, "r2SCAN": {"vacuum_step_hafnia_less_silica_eV": -1.555, "slab_gap_eV": 3.705, "highest_filled_state_shares": {"Si": 0.0, "O": 0.95, "Hf": 0.04, "La": 0.01, "Ac": 0.0}, "lowest_empty_state_shares": {"Si": 0.0, "O": 0.41, "Hf": 0.57, "La": 0.01, "Ac": 0.0}, "threshold_shift_V": -0.061, "largest_force_left_eV_per_angstrom": 0.759, "dopants": {"Ac": {"effective_coordination_number": 6.97, "oxygen_bond_angstrom": 2.656, "share_of_its_oxygens_on_Si": 0.25, "share_of_its_oxygens_on_Hf": 0.81}, "La": {"effective_coordination_number": 5.05, "oxygen_bond_angstrom": 2.423, "share_of_its_oxygens_on_Si": 0.5, "share_of_its_oxygens_on_Hf": 0.54}}, "Si_O_Si_bridges": 41, "oxygens_on_one_Si": 14, "O_O_bonds": 0}, "structure_from_the_learned_potentials": {"cell_angstrom": [10.5, 10.5, 29.0], "elements": "Si O Si O O O O O O Si O O O O Si Si O Si O Si O O O O Si O Si Si O O Si O O Si Si Si O O O Si O Si O O O Si Si Si Si O O O O O O O O O O O Si Si O O Si O O Si O O O O Hf O O O O O O O O O O O Hf Hf Hf O Hf O O O O O Hf Hf O O Hf O Hf O O O Hf O O O O Hf Hf O O Hf O O O O Hf Hf O O Hf Hf O O Hf O O Hf O O O Hf Hf O O O Hf O Hf O Hf O La Ac La O Ac La O O O O O O La La O La O O O O", "tags": "11101010110010101110000110000110000010011010110111100110111000100001110011112122211211121222111221212222121122212221211121121112211112211221222211111111111111111111", "positions_angstrom": [[5.999, 9.924, 10.446], [10.404, 1.4, 10.51], [2.38, 5.713, 15.142], [9.895, 1.526, 6.028], [4.56, 2.998, 10.135], [2.95, 8.216, 5.306], [6.144, 9.82, 12.061], [3.954, 6.67, 8.731], [8.284, 2.4, 11.978], [1.488, 3.835, 12.993], [7.539, 0.433, 5.26], [5.524, 9.154, 5.231], [1.802, 7.183, 15.494], [8.316, 4.594, 7.672], [9.773, 1.751, 12.068], [4.426, 3.384, 8.554], [3.723, 1.018, 12.117], [7.216, 4.776, 8.846], [1.64, 4.493, 11.517], [0.412, 2.685, 6.571], [1.203, 8.597, 7.217], [1.874, 0.763, 8.195], [1.94, 2.366, 6.155], [7.52, 6.37, 9.244], [8.808, 6.893, 10.135], [10.326, 4.081, 6.006], [7.068, 9.426, 5.701], [8.041, 10.284, 8.301], [0.317, 2.795, 8.2], [5.418, 8.458, 9.951], [3.658, 2.216, 14.818], [9.375, 7.399, 7.251], [2.1, 6.208, 6.8], [9.219, 7.242, 5.634], [4.06, 9.236, 5.96], [2.875, 1.327, 7.005], [8.729, 4.781, 12.845], [3.12, 4.274, 8.225], [8.546, 5.795, 5.309], [7.682, 3.955, 11.922], [9.765, 0.498, 13.083], [1.636, 7.568, 6.027], [8.134, 7.435, 11.513], [5.764, 4.244, 8.2], [7.471, 4.072, 10.281], [3.882, 1.602, 10.638], [8.265, 1.59, 6.136], [4.045, 8.288, 8.994], [0.922, 5.794, 10.801], [2.317, 1.926, 10.254], [7.478, 10.166, 9.801], [0.289, 7.352, 5.101], [3.415, 0.221, 5.962], [9.808, 5.639, 10.54], [2.815, 8.823, 9.848], [9.588, 9.929, 7.965], [6.276, 4.478, 12.61], [4.9, 0.5, 9.935], [0.28, 2.783, 12.877], [7.849, 1.303, 7.715], [10.303, 8.498, 8.015], [2.657, 5.803, 8.275], [1.489, 5.989, 9.326], [7.112, 9.356, 7.333], [8.732, 4.411, 6.128], [4.313, 8.902, 7.512], [8.168, 8.371, 5.1], [1.025, 1.732, 9.282], [1.19, 5.085, 14.046], [9.914, 8.005, 9.551], [4.19, 2.051, 7.651], [7.878, 3.098, 5.635], [6.992, 8.468, 15.787], [0.911, 5.931, 20.108], [0.601, 8.766, 20.19], [9.135, 7.937, 15.494], [0.786, 4.255, 23.899], [6.264, 10.4, 17.926], [4.288, 4.256, 23.899], [0.787, 9.504, 23.9], [9.539, 1.846, 21.89], [0.65, 10.276, 16.24], [4.345, 8.303, 19.46], [7.787, 9.503, 23.899], [4.827, 10.455, 13.51], [3.433, 4.249, 17.929], [5.894, 9.71, 19.699], [4.289, 9.504, 23.9], [2.727, 1.556, 19.672], [6.038, 9.821, 22.08], [6.036, 1.848, 21.89], [9.539, 9.821, 22.079], [9.869, 4.474, 17.483], [9.717, 1.346, 17.944], [2.194, 7.41, 19.76], [2.537, 8.354, 23.47], [4.284, 7.064, 23.837], [4.678, 5.477, 20.33], [9.538, 3.104, 23.472], [9.409, 8.756, 18.296], [4.288, 5.689, 22.369], [7.79, 4.255, 23.9], [7.79, 7.062, 23.84], [4.289, 1.814, 23.847], [8.952, 8.562, 20.196], [2.537, 4.573, 22.081], [6.919, 7.232, 14.176], [3.293, 6.228, 18.321], [9.538, 4.568, 22.077], [6.038, 3.104, 23.473], [9.538, 8.353, 23.471], [7.867, 10.274, 20.306], [0.788, 7.062, 23.844], [4.289, 0.442, 22.374], [2.532, 7.1, 21.886], [1.762, 3.093, 18.525], [0.788, 1.813, 23.846], [1.6, 8.298, 17.972], [9.856, 9.866, 14.839], [7.728, 1.245, 17.398], [2.54, 1.851, 21.892], [7.051, 7.901, 19.611], [5.441, 6.699, 18.879], [2.538, 3.106, 23.474], [2.668, 3.074, 13.812], [0.838, 0.872, 20.165], [0.542, 10.122, 18.48], [6.039, 4.572, 22.082], [6.039, 7.097, 21.888], [6.038, 3.79, 19.912], [7.681, 4.995, 20.236], [4.16, 2.991, 19.422], [5.359, 9.471, 15.204], [7.789, 0.439, 22.372], [0.787, 5.691, 22.37], [6.17, 7.234, 17.048], [2.456, 0.315, 18.125], [7.788, 1.812, 23.842], [0.789, 0.441, 22.373], [7.341, 2.486, 19.079], [7.79, 5.688, 22.37], [9.541, 7.097, 21.888], [6.038, 8.354, 23.47], [2.539, 9.825, 22.083], [5.872, 7.085, 12.294], [6.128, 4.258, 15.122], [2.978, 9.208, 16.216], [3.92, 5.579, 14.745], [9.598, 3.443, 19.684], [0.52, 2.898, 16.51], [5.548, 4.68, 18.038], [4.343, 0.423, 20.296], [1.093, 7.028, 11.793], [3.129, 0.678, 14.865], [5.166, 2.066, 14.242], [3.786, 2.998, 16.25], [9.638, 6.778, 13.345], [1.836, 9.266, 11.88], [1.922, 4.83, 16.469], [0.01, 6.764, 17.139], [8.069, 10.306, 15.804], [7.577, 2.698, 16.154], [0.411, 8.736, 13.645], [3.749, 8.842, 13.073]]}, "structure_after_r2SCAN": {"cell_angstrom": [10.5, 10.5, 29.0], "elements": "Si O Si O O O O O O Si O O O O Si Si O Si O Si O O O O Si O Si Si O O Si O O Si Si Si O O O Si O Si O O O Si Si Si Si O O O O O O O O O O O Si Si O O Si O O Si O O O O Hf O O O O O O O O O O O Hf Hf Hf O Hf O O O O O Hf Hf O O Hf O Hf O O O Hf O O O O Hf Hf O O Hf O O O O Hf Hf O O Hf Hf O O Hf O O Hf O O O Hf Hf O O O Hf O Hf O Hf O La Ac La O Ac La O O O O O O La La O La O O O O", "tags": "11101010110010101110000110000110000010011010110111100110111000100001110011112122211211121222111221212222121122212221211121121112211112211221222211111111111111111111", "positions_angstrom": [[5.995, 9.876, 10.402], [10.404, 1.313, 10.428], [2.31, 5.837, 14.651], [9.895, 1.526, 6.028], [4.582, 2.971, 10.122], [2.95, 8.216, 5.306], [6.103, 9.793, 12.008], [3.954, 6.67, 8.731], [8.252, 2.377, 11.826], [1.609, 3.868, 12.653], [7.539, 0.433, 5.26], [5.524, 9.154, 5.231], [1.592, 7.231, 15.048], [8.316, 4.594, 7.672], [9.774, 1.83, 11.926], [4.426, 3.384, 8.554], [3.658, 0.933, 11.993], [7.213, 4.804, 8.82], [1.841, 4.568, 11.222], [0.412, 2.685, 6.571], [1.203, 8.597, 7.217], [1.874, 0.763, 8.195], [1.94, 2.366, 6.155], [7.545, 6.389, 9.171], [8.775, 6.907, 10.133], [10.326, 4.081, 6.006], [7.068, 9.426, 5.701], [8.041, 10.284, 8.301], [0.317, 2.795, 8.2], [5.4, 8.42, 9.928], [3.87, 2.398, 14.515], [9.375, 7.399, 7.251], [2.1, 6.208, 6.8], [9.219, 7.242, 5.634], [4.06, 9.236, 5.96], [2.875, 1.327, 7.005], [8.502, 4.581, 13.063], [3.12, 4.274, 8.225], [8.546, 5.795, 5.309], [7.589, 3.922, 11.868], [9.894, 0.766, 13.115], [1.636, 7.568, 6.027], [8.043, 7.373, 11.482], [5.764, 4.244, 8.2], [7.54, 4.11, 10.237], [3.881, 1.564, 10.552], [8.265, 1.59, 6.136], [4.041, 8.284, 8.98], [0.999, 5.894, 10.716], [2.319, 1.973, 10.2], [7.486, 10.134, 9.797], [0.289, 7.352, 5.101], [3.415, 0.221, 5.962], [9.851, 5.713, 10.669], [2.804, 8.846, 9.797], [9.588, 9.929, 7.965], [6.136, 4.524, 12.378], [4.922, 0.477, 9.856], [0.323, 2.944, 12.493], [7.849, 1.303, 7.715], [10.303, 8.498, 8.015], [2.657, 5.803, 8.275], [1.385, 6.073, 9.183], [7.112, 9.356, 7.333], [8.732, 4.411, 6.128], [4.313, 8.902, 7.512], [8.168, 8.371, 5.1], [1.026, 1.732, 9.25], [1.135, 5.069, 13.677], [9.897, 8.01, 9.552], [4.19, 2.051, 7.651], [7.878, 3.098, 5.635], [7.072, 8.401, 15.559], [0.961, 6.013, 19.605], [0.704, 8.903, 19.74], [9.144, 7.897, 15.247], [0.812, 4.372, 23.394], [6.288, 10.5, 17.512], [4.313, 4.373, 23.394], [0.813, 9.622, 23.395], [9.565, 1.963, 21.385], [0.784, 10.212, 15.795], [4.541, 8.284, 19.075], [7.813, 9.62, 23.394], [4.865, 10.546, 13.411], [3.505, 4.391, 17.488], [5.933, 9.788, 19.263], [4.314, 9.621, 23.394], [2.793, 1.661, 19.16], [6.064, 9.938, 21.575], [6.062, 1.965, 21.385], [9.564, 9.938, 21.574], [9.886, 4.563, 16.96], [9.882, 1.414, 17.443], [2.407, 7.426, 19.253], [2.562, 8.471, 22.965], [4.31, 7.181, 23.332], [4.541, 5.57, 19.847], [9.564, 3.221, 22.967], [9.472, 8.972, 17.827], [4.314, 5.806, 21.864], [7.815, 4.372, 23.395], [7.816, 7.18, 23.335], [4.315, 1.931, 23.342], [9.096, 8.797, 19.746], [2.563, 4.69, 21.576], [6.873, 6.964, 14.128], [3.234, 6.324, 17.755], [9.564, 4.685, 21.572], [6.064, 3.221, 22.968], [9.564, 8.47, 22.966], [7.922, 10.504, 19.806], [0.813, 7.179, 23.339], [4.315, 0.559, 21.869], [2.558, 7.217, 21.381], [1.838, 3.168, 18.007], [0.814, 1.93, 23.34], [1.704, 8.371, 17.573], [9.833, 9.849, 14.561], [7.876, 1.215, 17.056], [2.565, 1.968, 21.387], [7.265, 8.089, 19.32], [5.874, 6.674, 18.758], [2.563, 3.223, 22.969], [2.775, 3.138, 13.504], [0.875, 1.036, 19.673], [0.688, 10.203, 18.002], [6.065, 4.689, 21.577], [6.064, 7.214, 21.383], [6.095, 3.76, 19.439], [7.44, 5.358, 19.676], [4.257, 3.052, 18.951], [5.443, 9.361, 14.942], [7.815, 0.556, 21.867], [0.813, 5.808, 21.865], [6.386, 7.239, 16.907], [2.592, 0.361, 17.701], [7.814, 1.93, 23.337], [0.815, 0.558, 21.868], [7.525, 2.623, 18.666], [7.816, 5.805, 21.865], [9.567, 7.214, 21.383], [6.063, 8.471, 22.965], [2.565, 9.942, 21.578], [5.491, 6.901, 12.409], [6.51, 4.341, 14.98], [3.073, 9.168, 15.788], [3.784, 5.964, 14.066], [9.916, 3.413, 19.179], [0.398, 3.009, 15.82], [5.662, 4.75, 17.666], [4.397, 0.51, 19.818], [1.32, 7.071, 11.717], [3.319, 0.908, 14.809], [5.331, 2.104, 13.866], [4.179, 3.349, 15.798], [9.556, 6.696, 13.174], [1.754, 9.361, 11.76], [2.056, 4.844, 15.94], [0.077, 6.813, 16.874], [8.092, 10.286, 15.502], [7.939, 2.626, 15.758], [-0.044, 8.788, 13.097], [3.501, 9.057, 13.232]]}, "run_times": ["melt and quench of 2 cells with the learned potential PET-MAD, 64 runs (164 atoms): 1,995 to 6,386 s each on 4 vCPUs (AMD EPYC, Intel Xeon).", "r²SCAN relaxation, 128 runs (164 atoms): 280 to 3,078 s each on 16 vCPUs (AMD EPYC, Intel Xeon).", "HSE06 single point, 4 runs (164 atoms): 790 to 1,304 s each on 16 vCPUs (AMD EPYC, Intel Xeon)."]}